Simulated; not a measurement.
{"formula": "CaRhSn2", "space_group": "Cmcm", "property": "Bader charges", "method": {"name": "r²SCAN, with Bader's analysis of the density", "program": "our DFT code", "known_error": "In our tests on over 100 crystals, our DFT code's and VASP's mean charges of an element differed by 0.01 e in the median, and by about 0.3 e at most, in perchlorates, where our DFT code's match a calculation with all the electrons."}, "notes": ["A Bader charge is not an oxidation state: in a salt it's usually smaller, and in an alloy it also counts how the atoms share the space.", "Our own script averages the atoms' charges, and gives any maximum of the density on a bond between two like atoms of a non-metal or metalloid to those atoms.", "Electrons between the atoms, as in an electride, count as an atom's unless the density has a maximum there.", "The values leave out spin–orbit coupling."], "structure": {"cell": {"a": 4.374, "b": 10.904, "c": 7.452}, "sites": [["Ca", "4c", 0, 0.0664, 0.25], ["Rh", "4c", 0, 0.7905, 0.25], ["Sn", "8f", 0, 0.3545, 0.0476]], "relaxed_in": "r²SCAN", "starting_structure": "a calculated one from the Materials Project"}, "values": {"mean_charges_e": {"Ca": 1.37, "Rh": -1.17, "Sn": -0.1}, "mean_basin_volumes_Å3": {"Ca": 14.1, "Rh": 23.2, "Sn": 25.8}}, "ground_state": {"method": "r²SCAN", "program": "our DFT code", "energy_above_hull_meV_per_atom": 0, "magnetic_order": "none"}, "run_times": {"this_property": ["Our DFT code, r²SCAN single point with Bader charges (8 atoms, 540 k-points): 14 s on 4 vCPUs (AMD EPYC)."]}}